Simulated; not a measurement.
{"material": "LuRuGe", "space_group": "Pnma (62)", "method": "Plane-wave PAW DFT in our DFT code, on a perfect, fully ordered crystal, which may really be disordered, or stable only at another pressure or temperature. The main method, r²SCAN, relaxed it at 0 K within its space group, and searched its primitive cell for a lower electronic or magnetic state. Its Fermi surface is in r²SCAN, PBEsol, LAK (the meta-GGA of Lebeda, Aschebrock and Kümmel), HSE06 and r²SCAN with spin–orbit coupling, all from that structure and any moments, with no further search. Spin–orbit coupling is left out unless it's named. The interpolated bands were cut into sheets at a row of energies, for a thermal mean at 295 K, and Chambers's formula was summed over the electrons' semiclassical orbits on them, without magnetic breakdown. Except in any section on phonons, the scattering isn't calculated. Every state is assumed to have either the same mean free path λ or the same relaxation time, whose size then cancels from the weak-field Hall coefficient. In r²SCAN, PBEsol, LAK, HSE06 and r²SCAN with spin–orbit coupling the sheets are the program's coarser ones, since the run with the usual ones failed. The Hall tensors for assumed scattering in r²SCAN, PBEsol, LAK, HSE06 and r²SCAN with spin–orbit coupling, at 295 K, and any bands' parts of them, come instead from further runs, in which our own code summed the weak-field limit of Chambers's formula over the sheets' triangles, with no orbits. Those sheets were cut at the usual accuracy, though in PBEsol, LAK, HSE06 and r²SCAN with spin–orbit coupling without the program's optional refinement.", "definitions": "The Hall tensor R is that of E = (R B) × J, and is negative for electrons. Its mean is a third of its trace. The Hall density is 1/|eR|, from that mean, and counts the carriers only for a single round pocket. ρλ is the resistivity times an equal path, and its mean is that of the mean conductivity. The Hall mobility is the size of the mean R over the mean resistivity, so in an anisotropic metal it mixes directions. It's left out where the anisotropy is extreme, or puts it above the mobility for every choice of axes. The ballistic conductance is per area of the named plane. x lies along a, y in the plane of a and b, and z at right angles to both.", "tests": "Our tests, as shares of a Hall tensor's largest component (or of 0.5e-10 m³/C, if that is more), for assumed scattering: in the main method, finer meshes and sheets moved about 4,000 metals' tensors at 0 K by a median 0.3%, about one in 100 by over 10%, and the worst by 56%. Our own sum over the triangles stands in for the orbits where the usual sheets failed, where ρλ differs over tenfold between directions, or where the tensors at 0 and 295 K lie very far apart. In PBEsol, VASP with BoltzTraP2 repeated 131 cells of up to 8 atoms within a median 2.5% for equal paths and 5% for equal times, though a tenth were over about 20% off, and the worst 73%. The finer settings moved the mean transverse magnetoresistance at 100 T nm by a median 0.3% of itself and up to 20%, where it's over 0.001%. HSE06's k-mesh is twice as coarse as the others', and neither it nor the phonons' meshes were tested.", "lab_check": "Our Hall coefficients missed their lab check, which was fixed beforehand for equal paths. In 15 nonmagnetic compounds at room temperature, two of them silicides and none an aluminide, the main method's differed from the measured ones by a median 59%, with one sign wrong, and 5 of 14 elements' signs were wrong too. For equal times the compounds' differed by 57%, with no sign wrong. With the phonons' own scattering they differed by 39%, with no sign wrong, in the 14 that gave a value. Most of the measurements are of films or were read off figures, and three doubtful ones were left out. Other studies of three of our worst misses, which we looked for only afterwards, differ from those used by up to tenfold and lie nearer to ours, so these figures may overstate our errors up to twofold.", "series": ["Crystals in Pnma with 4 Ge, 4 Lu and 4 X in the primitive cell: Hall coefficients"], "doubts": ["Some of these results are doubtful; see the notes after them."], "with_the_phonons'_scattering": "Its phonons weren't calculated, so its stability is unchecked too.", "Hall_coefficient_at_295_K_for_assumed_scattering_1e-10_m3_C": {"r²SCAN": {"equal_mean_free_paths": {"field along a": 3.82, "field along b": 5.88, "field along c": 4.66, "mean": 4.79}, "equal_relaxation_times": {"field along a": 1.77, "field along b": 4.58, "field along c": 4.33, "mean": 3.56}}, "PBEsol": {"equal_mean_free_paths": {"field along a": 3.89, "field along b": 5.67, "field along c": 5.06, "mean": 4.87}, "equal_relaxation_times": {"field along a": 1.88, "field along b": 4.47, "field along c": 4.7, "mean": 3.68}}, "LAK": {"equal_mean_free_paths": {"field along a": 3.65, "field along b": 6.14, "field along c": 4.86, "mean": 4.88}, "equal_relaxation_times": {"field along a": 1.49, "field along b": 4.34, "field along c": 3.99, "mean": 3.28}}, "HSE06": {"equal_mean_free_paths": {"field along a": 3.75, "field along b": 8.86, "field along c": 4.59, "mean": 5.73}, "equal_relaxation_times": {"field along a": 1.05, "field along b": 7.2, "field along c": 3.8, "mean": 4.02}}, "r²SCAN with spin–orbit coupling": {"equal_mean_free_paths": {"field along a": 3.86, "field along b": 6.01, "field along c": 4.24, "mean": 4.7}, "equal_relaxation_times": {"field along a": 1.99, "field along b": 4.61, "field along c": 4.19, "mean": 3.6}}}, "its_mean_for_equal_paths": {"sign": "All 5 methods with a value have it positive, though they share that assumption.", "range_across_methods_1e-10_m3_C": 1.03, "as_percent_of_their_mean_size": 21.0}, "from_that_mean": {"r²SCAN": {"sign": "as of holes", "Hall_density_1e22_per_cm3": 1.3, "Hall_density_per_atom": 0.232, "Hall_mobility_for_each_nm_of_path_cm2_V_s": 3.26}, "PBEsol": {"sign": "as of holes", "Hall_density_1e22_per_cm3": 1.28, "Hall_density_per_atom": 0.228, "Hall_mobility_for_each_nm_of_path_cm2_V_s": 3.29}, "LAK": {"sign": "as of holes", "Hall_density_1e22_per_cm3": 1.28, "Hall_density_per_atom": 0.227, "Hall_mobility_for_each_nm_of_path_cm2_V_s": 3.3}, "HSE06": {"sign": "as of holes", "Hall_density_1e22_per_cm3": 1.09, "Hall_density_per_atom": 0.194, "Hall_mobility_for_each_nm_of_path_cm2_V_s": 3.77}, "r²SCAN with spin–orbit coupling": {"sign": "as of holes", "Hall_density_1e22_per_cm3": 1.33, "Hall_density_per_atom": 0.236, "Hall_mobility_for_each_nm_of_path_cm2_V_s": 3.09}}, "by_band_in_r²SCAN_for_equal_paths": {"about": "The bands near the Fermi level, upwards in energy, but for those with next to no part. Two that a screw axis sticks together on a face of the zone count as one.", "bands": [{"percent_of_the_conductivity": 0.3, "part_of_the_mean_Hall_coefficient_1e-10_m3_C": 0.218}, {"percent_of_the_conductivity": 65.0, "part_of_the_mean_Hall_coefficient_1e-10_m3_C": 5.15}, {"percent_of_the_conductivity": 34.7, "part_of_the_mean_Hall_coefficient_1e-10_m3_C": -0.576}]}, "magnetoresistance": {"about": "The rise of the resistivity in a field, in % and to no finer than 0.001, for equal paths. It depends only on the field times the path. A mean is over fields and currents along x, y and z. These values have no lab check.", "transverse_mean": {"r²SCAN": {"100 T nm": 1.5, "1000 T nm": 45.0}, "PBEsol": {"100 T nm": 1.6, "1000 T nm": 46.0}, "LAK": {"100 T nm": 1.5, "1000 T nm": 44.0}, "HSE06": {"100 T nm": 1.4, "1000 T nm": 43.0}, "r²SCAN with spin–orbit coupling": {"100 T nm": 2.0, "1000 T nm": 51.0}}, "longitudinal_mean": {"r²SCAN": {"100 T nm": 0.89, "1000 T nm": 18.0}, "PBEsol": {"100 T nm": 0.92, "1000 T nm": 19.0}, "LAK": {"100 T nm": 0.85, "1000 T nm": 17.0}, "HSE06": {"100 T nm": 0.72, "1000 T nm": 16.0}, "r²SCAN with spin–orbit coupling": {"100 T nm": 0.69, "1000 T nm": 16.0}}, "in_r²SCAN_at_100_T_nm": {"field along x": {"current along x": 1.4, "current along y": 1.1, "current along z": 3.0}, "field along y": {"current along x": 1.6, "current along y": 0.53, "current along z": 2.2}, "field along z": {"current along x": 0.96, "current along y": 0.49, "current along z": 0.71}}}, "Fermi_surface": {"r²SCAN": {"rho_lambda_1e-16_ohm_m2": {"along a": 27.8, "along b": 10.1, "along c": 14.4, "mean": 14.7}, "mean_speed_1e5_m_s": 3.23, "ballistic_conductance_1e15_S_m2": {"(001)": 0.494, "(100)": 0.341, "(010)": 0.635, "(110)": 0.571, "(101)": 0.434, "(011)": 0.616, "(111)": 0.567}}, "PBEsol": {"rho_lambda_1e-16_ohm_m2": {"along a": 26.5, "along b": 10.3, "along c": 14.8, "mean": 14.8}, "mean_speed_1e5_m_s": 3.08, "ballistic_conductance_1e15_S_m2": {"(001)": 0.49, "(100)": 0.346, "(010)": 0.628, "(110)": 0.568, "(101)": 0.434, "(011)": 0.605, "(111)": 0.559}}, "LAK": {"rho_lambda_1e-16_ohm_m2": {"along a": 27.4, "along b": 10.3, "along c": 14.5, "mean": 14.8}, "mean_speed_1e5_m_s": 3.28, "ballistic_conductance_1e15_S_m2": {"(001)": 0.491, "(100)": 0.345, "(010)": 0.624, "(110)": 0.563, "(101)": 0.433, "(011)": 0.608, "(111)": 0.561}}, "HSE06": {"rho_lambda_1e-16_ohm_m2": {"along a": 30.1, "along b": 10.1, "along c": 15.4, "mean": 15.2}, "mean_speed_1e5_m_s": 3.81, "ballistic_conductance_1e15_S_m2": {"(001)": 0.465, "(100)": 0.323, "(010)": 0.625, "(110)": 0.56, "(101)": 0.407, "(011)": 0.605, "(111)": 0.555}}, "r²SCAN with spin–orbit coupling": {"rho_lambda_1e-16_ohm_m2": {"along a": 29.5, "along b": 10.2, "along c": 15.3, "mean": 15.2}, "mean_speed_1e5_m_s": 3.11, "ballistic_conductance_1e15_S_m2": {"(001)": 0.469, "(100)": 0.32, "(010)": 0.624, "(110)": 0.557, "(101)": 0.414, "(011)": 0.602, "(111)": 0.553}}}, "at_0_K": {"Hall_coefficient_1e-10_m3_C": {"r²SCAN": {"equal_mean_free_paths": {"field along a": 4.6, "field along b": 6.21, "field along c": 5.08, "mean": 5.3}, "equal_relaxation_times": {"field along a": 1.74, "field along b": 4.41, "field along c": 4.44, "mean": 3.53}}}, "largest_change_of_a_component_with_finer_meshes_and_sheets_in_r²SCAN": {"equal_mean_free_paths": {"1e-10_m3_C": 0.018, "percent_of_the_largest_component": 0.3}, "equal_relaxation_times": {"1e-10_m3_C": 0.009, "percent_of_the_largest_component": 0.2}}}, "copper_calculated_likewise": {"Hall_coefficient_at_295_K_1e-10_m3_C": {"with_the_phonons'_scattering": {"r²SCAN": -0.399, "PBEsol": -0.389, "RPBE": -0.477}, "equal_mean_free_paths": {"r²SCAN": -0.357, "PBEsol": -0.358, "LAK": -0.35, "HSE06": -0.375}, "equal_relaxation_times": {"r²SCAN": -0.452, "PBEsol": -0.453, "LAK": -0.444, "HSE06": -0.472}}, "transverse_magnetoresistance_at_100_T_nm_percent": {"r²SCAN": 0.027, "PBEsol": 0.027, "LAK": 0.027, "HSE06": 0.028}}, "structure_in_r²SCAN": {"conventional_cell": {"lengths_A": [6.881, 4.3138, 7.1956], "angles_deg": [90.0, 90.0, 90.0]}, "primitive_vectors_A": [[6.881, 0.0, 0.0], [0.0, 4.3138, 0.0], [0.0, 0.0, 7.1956]], "fractional_sites": [["Lu", 0.0083, 0.25, 0.1917], ["Lu", 0.4917, 0.75, 0.6917], ["Lu", 0.9917, 0.75, 0.8083], ["Lu", 0.5083, 0.25, 0.3083], ["Ru", 0.3437, 0.25, 0.9389], ["Ru", 0.1563, 0.75, 0.4389], ["Ru", 0.6563, 0.75, 0.0611], ["Ru", 0.8437, 0.25, 0.5611], ["Ge", 0.2061, 0.25, 0.6087], ["Ge", 0.2939, 0.75, 0.1087], ["Ge", 0.7939, 0.75, 0.3913], ["Ge", 0.7061, 0.25, 0.8913]]}, "notes_on_the_results": {"doubts": ["In HSE06 the program warned of a possible lower state, with a gap or unpaired spins, though true metals can get that warning too. None was searched for.", "In r²SCAN its ρλ differs 2.7-fold between directions, so a polycrystal's Hall coefficient can lie far from this mean."]}, "run_times": ["r²SCAN relaxation of the crystal, with a search for lower electronic states, in our DFT code (12 atoms): 438 s on 32 vCPUs (Intel Xeon).", "r²SCAN Fermi sheets at 295 K, with their orbits in a magnetic field, in our DFT code, in which at least one calculation stopped for want of memory: 160 s on 16 vCPUs (AMD EPYC).", "r²SCAN Fermi sheets at 295 K, with their orbits in a magnetic field, in our DFT code (12 atoms): 160 s on 16 vCPUs (Intel Xeon).", "r²SCAN Fermi sheets at 0 K, with their orbits in a magnetic field, in our DFT code, 2 runs (12 atoms): 93 to 100 s each on 16 vCPUs (AMD EPYC, Intel Xeon).", "PBEsol Fermi sheets at 295 K, with their orbits in a magnetic field, in our DFT code, in which at least one calculation stopped for want of memory: 173 s on 16 vCPUs (Intel Xeon).", "PBEsol Fermi sheets at 295 K, with their orbits in a magnetic field, in our DFT code (12 atoms): 96 s on 16 vCPUs (AMD EPYC 9755).", "LAK Fermi sheets at 295 K, with their orbits in a magnetic field, in our DFT code, in which at least one calculation stopped for want of memory: 407 s on 16 vCPUs (Intel Xeon).", "LAK Fermi sheets at 295 K, with their orbits in a magnetic field, in our DFT code (12 atoms): 146 s on 16 vCPUs (AMD EPYC 9755).", "HSE06 Fermi sheets at 295 K, with their orbits in a magnetic field, in our DFT code, in which at least one calculation stopped for want of memory: 1,472 s on 16 vCPUs (Intel Xeon).", "HSE06 Fermi sheets at 295 K, with their orbits in a magnetic field, in our DFT code (12 atoms): 62 s on 16 vCPUs (AMD EPYC 9R45).", "r²SCAN with spin–orbit coupling Fermi sheets at 295 K, with their orbits in a magnetic field, in our DFT code, in which at least one calculation stopped for want of memory: 1,163 s on 16 vCPUs (Intel Xeon).", "r²SCAN with spin–orbit coupling Fermi sheets at 295 K, with their orbits in a magnetic field, in our DFT code (12 atoms): 172 s on 16 vCPUs (AMD EPYC 9755).", "r²SCAN Fermi sheets at 295 K, for the sum over their triangles, in our DFT code (12 atoms): 290 s on 16 vCPUs (AMD EPYC).", "PBEsol Fermi sheets at 295 K, for the sum over their triangles, in our DFT code (12 atoms): 90 s on 16 vCPUs (Intel Xeon).", "LAK Fermi sheets at 295 K, for the sum over their triangles, in our DFT code (12 atoms): 218 s on 16 vCPUs (AMD EPYC).", "HSE06 Fermi sheets at 295 K, for the sum over their triangles, in our DFT code (12 atoms): 257 s on 16 vCPUs (AMD EPYC).", "r²SCAN with spin–orbit coupling Fermi sheets at 295 K, for the sum over their triangles, in our DFT code (12 atoms): 406 s on 16 vCPUs (Intel Xeon)."]}